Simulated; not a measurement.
{"formula": "YTaPd2Sn2", "space_group": "Pmn2_1", "property": "refractive index and optical absorption", "method": {"name": "r²SCAN by independent particles, moved to HSE06's gap, without excitons, local fields, phonons or spin–orbit coupling", "program": "dft", "known_error": "In our tests on 54 crystals with direct gaps over 1.2 eV, it missed the refractive index measured below the gap by 3% on average, while Abbe numbers were about a quarter too high, and absorption near the edge was often only half the measured."}, "notes": ["The onsets share the error of HSE06's gap. In our tests on nine compounds of Pd, Pt or Ir without moments, none an oxide, fluoride or chloride, HSE06 missed the measured gap by 0.3 eV on average, either way.", "The remaining notes are on the crystal's structure and ground state.", "In an intermetallic compound, boride, carbide or silicide of a transition metal, the gap in r²SCAN can be too wide as well as too narrow."], "structure": {"cell": {"a": 4.489, "b": 9.04, "c": 6.424}, "sites": [["Y", "2a", 0, 0.1213, 0], ["Ta", "2a", 0, 0.6233, 0.0044], ["Pd", "2a", 0, 0.3905, 0.2642], ["Pd", "2a", 0, 0.8535, 0.2375], ["Sn", "2a", 0, 0.1339, 0.4928], ["Sn", "2a", 0, 0.6214, 0.5169]], "relaxed_in": "r²SCAN", "starting_structure": "a calculated one from the Open Quantum Materials Database"}, "values": {"refractive_index_at_long_wavelengths": 4.42, "electronic_permittivity": 19.5, "refractive_index_at_589_nm": 5.06, "refractive_index_at_589_nm_by_polarisation": {"along a": 5.24, "along b": 5.17, "along c": 4.76}, "birefringence_at_long_wavelengths": 0.073, "birefringence_at_589_nm": 0.481, "abbe_number": null, "onset_of_direct_absorption_at_1_per_μm_eV": 1.11, "onset_above_band_gap_eV": 0.58, "onset_of_direct_absorption_at_10_per_μm_eV": 1.4, "direct_absorption_at_589_nm_per_μm": 51, "efficiency_of_an_ideal_solar_cell_0.5_μm_thick_by_direct_absorption_percent": 10.6}, "ground_state": {"method": "r²SCAN", "program": "dft", "energy_above_hull_meV_per_atom": 45, "magnetic_order": "none"}, "notes_on_the_results": {"notes": ["Every transition is moved up by 0.10 eV, which makes the least direct gap 0.64 eV, as in HSE06. The band gap in HSE06 is 0.52 eV, and without phonons nothing is absorbed between the two.", "The transition across r²SCAN's least direct gap, at Γ, is weak: its Kane energy 2|p|²/m is 0.01 eV, as a mean over polarisations (0.00 along a, 0.00 along b and 0.04 along c). The first transition at that point whose mean Kane energy is 1 eV or more lies 1.92 eV higher.", "Direct absorption that is under 1 per μm, but can still matter in a thick piece, begins at the least direct gap of 0.64 eV.", "Some polarisation reaches 1 per μm at 1.06 eV, and at 1.23 eV all of them do, a spread of 0.17 eV. By axis, it is first reached at 1.06 eV along a, 1.23 eV along b and 1.15 eV along c.", "Up to 8 eV, the mean ε₂, smoothed by 0.1 eV, has peaks of 26 at 2.3 eV and 12 at 5.0 eV.", "Light of 589 nm lies above the direct gap, so the index there is the real part of a complex one, which we haven't tested and which can change fast with the wavelength. The mean index doesn't rise from 656 nm to 486, where it is 5.17 and 3.80, so it has no Abbe number.", "Sunlight (AM1.5G) offers 66.0 mA/cm² above the band gap of 0.52 eV, of which a film 500 nm thick on a mirror, with no reflection at its front, absorbs 45.1 by direct transitions. With only the radiative loss of a perfect absorber with that gap, a film's efficiency would be 10.6%."]}, "run_times": {"this_property": ["HSE06 single point with band energies (12 atoms, 72 k-points, bands at 3 k-points): 32 s on 16 vCPUs (AMD EPYC).", "r²SCAN single point with independent-particle optics (12 atoms, 120 k-points, 60-point k-mesh for the optics, 178 bands, k·p interpolation between the k-points): 2.7 min on 4 vCPUs (Intel Xeon).", "r²SCAN single point with independent-particle optics (12 atoms, 120 k-points, 1 k-point for the optics, 58 empty bands): 83 s on 4 vCPUs (Intel Xeon).", "Together these used 25 vCPU-minutes."]}}